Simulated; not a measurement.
{"formula": "LaMnSbO", "space_group": "P4/nmm", "property": "band gap and magnetic moments under pressure", "method": {"name": "r²SCAN, from cells of slightly less and more volume with the shape and atoms relaxed, at 0 K", "program": "dft", "known_error": "In our tests of r²SCAN on nine mostly stiff crystals without moments, the gap's dE/d ln V was on average 1.0 eV from the measured one and its dE/dP 7 meV per GPa, though a soft crystal's error per GPa can be many times that, and those tests say nothing of a magnet's slopes."}, "notes": ["The slopes leave out spin–orbit coupling, which can change them.", "The remaining notes are on the crystal's structure and ground state.", "r²SCAN can choose the wrong magnetic order, or give one to a crystal that really has none."], "caution": "Some of these results are doubtful; see the notes after them.", "values": {"gap_slope_with_pressure_meV_per_GPa": -9.6, "gap_slope_with_log_volume_eV": 0.61, "least_direct_gap_slope_with_log_volume_eV": 0.91, "log_moment_slope_with_log_volume": 0.28, "hydrostatic_bulk_modulus_GPa": 63.4}, "structure": {"origin_choice": 2, "cell": {"a": 4.246, "c": 9.614}, "sites": [["La", "2c", 0.25, 0.25, 0.3812], ["Mn", "2a", 0.75, 0.25, 0], ["Sb", "2c", 0.25, 0.25, 0.8221], ["O", "2b", 0.75, 0.25, 0.5]], "relaxed_in": "r²SCAN", "starting_structure": "a calculated one from the Materials Project"}, "ground_state": {"method": "r²SCAN", "program": "dft", "energy_above_hull_meV_per_atom": 0, "band_gap_eV": 0.73, "band_gap_with_spin_orbit_eV": 0.64, "magnetic_order": "antiferromagnetic"}, "notes_on_the_results": {"notes": ["With 2% less and more volume (steps of 0.02 in ln V), and the shape and atoms relaxed, in the same magnetic order, the pressure changes by +1.32 and −1.22 GPa, which is a bulk modulus of 63.4 GPa. Each 1% of volume changes a by 0.24% and c by 0.52%.", "The r²SCAN gap changes by −13 meV when squeezed and by +11 meV when stretched, so dE/d ln V is 0.61 eV and dE/dP is −9.6 meV per GPa.", "The least direct gap changes by −19 meV when squeezed and by +18 meV when stretched, so its dE/d ln V is 0.91 eV and its dE/dP is −14.4 meV per GPa.", "The integral of the spin density's size, which is 1.13 μB per atom, changes by −0.57% when squeezed and by +0.54% when stretched, so d ln m/d ln V is 0.28.", "A slope of under 1 eV in the volume is within the method's error, so even its sign is unsure.", "The remaining notes are on the crystal's structure and ground state.", "Without a U, the gap in r²SCAN of a compound with moments on an open d shell can be several times too narrow."]}, "run_times": {"this_property": ["r²SCAN relaxation in a fixed cell, 5 runs (8 atoms, 216 k-points, spin-polarised): from 10 s (1 step) to 24 s (4 steps) on 16 vCPUs (AMD EPYC), summing to 79 s.", "r²SCAN single point with band energies, 3 runs (8 atoms, 216 k-points, bands at 31 k-points, spin-polarised): 27 to 29 s each on 4 vCPUs (AMD EPYC), summing to 85 s.", "Together these used 27 vCPU-minutes."]}}